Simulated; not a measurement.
{"formula": "ZrFe2", "space_group": "Fd-3m", "property": "magnetic moments under pressure", "method": {"name": "r²SCAN, from cells of slightly less and more volume with the shape and atoms relaxed, at 0 K", "program": "dft", "known_error": "In our tests of r²SCAN on three strongly magnetic metals, the net moment's fall with pressure was within 12% of the measured one in two of them, but three times too small in YFe₂, and in 29 crystals whose d ln m/d ln V was 1 or more, another meta-GGA found no magnetic order in half, and typically differed by a factor of two in the rest."}, "notes": ["The remaining notes are on the crystal's structure and ground state.", "r²SCAN can give a metal moments that are too large, or that the real one lacks, and can choose the wrong order."], "structure": {"origin_choice": 2, "cell": {"a": 7.101}, "sites": [["Zr", "8a", 0.125, 0.125, 0.125], ["Fe", "16d", 0.5, 0.5, 0.5]], "relaxed_in": "r²SCAN", "starting_structure": "a measured one from the Crystallography Open Database"}, "values": {"log_moment_slope_with_log_volume": 1.14, "hydrostatic_bulk_modulus_GPa": 134}, "measured": ["The measured bulk modulus is 148.2 GPa, from the speeds of sound, on a polycrystal (Jacob et al., Inorganics, 2023).", "Crystals usually soften as they warm, so a modulus that is measured at room temperature tends to lie below the true one at 0 K.", "Measured: bulk modulus 148.2 GPa (C15 Laves, polycrystal, corrected for porosity, ultrasonic pulse-echo).", "Measured: bulk modulus 129 GPa (polycrystal, sound velocities)."], "ground_state": {"method": "r²SCAN", "program": "dft", "energy_above_hull_meV_per_atom": 0, "magnetic_order": "ferrimagnetic"}, "notes_on_the_results": {"notes": ["With 2% less and more volume (steps of 0.02 in ln V), and the shape and atoms relaxed, in the same magnetic order, the pressure changes by +2.81 and −2.56 GPa, which is a bulk modulus of 134 GPa.", "The integral of the spin density's size, which is 2.17 μB per atom, changes by −2.29% when squeezed and by +2.26% when stretched, so d ln m/d ln V is 1.14. The net moment changes by −0.058 and +0.060 μB per formula unit."]}, "run_times": {"this_property": ["r²SCAN relaxation in a fixed cell, 3 runs (6 atoms, 1,024 k-points, spin-polarised, 1 step): 6 to 11 s each on 16 vCPUs (AMD EPYC), summing to 23 s."]}}